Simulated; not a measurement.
{"formula": "SrNb2O6", "space_group": "C2/m", "property": "relaxed structure and formation energy", "method": {"name": "r²SCAN", "program": "our DFT code", "known_error": "On oxides and halides in our tests, it missed measured formation enthalpies by 0.07 eV per atom and volumes by 1% on average. Its competing phases and elements may have used one too. Put on one zero, their energies agreed within 0.13 meV per atom in nine of ten, but about one magnetic run in fifty ended in another state."}, "notes": ["A learned potential took the relaxation's first steps, and DFT finished it. No distortion of lower symmetry was looked for, except any that an order of spins or orbitals brings, so the crystal may be unstable against one.", "The hull is built from a list of measured and predicted phases of these elements, in the same method. Most of those were relaxed by a learned potential and then loosely by DFT, which in a few left the potential's cell as it was.", "In our tests the cohesive energies of 22 transition metals missed by 0.4 eV per atom on average, and a compound carries its elements' errors in proportion.", "A label such as O1 counts that element's sites, in the structure's order.", "The formation energy is relative to fcc Sr (ferromagnetic in r²SCAN, unlike the real metal; the moments lower it by about 8 meV per atom), bcc Nb and O₂ molecules.", "In a wide-gap oxide of Ti, V, Nb, Ta, Mo or W, the gap in r²SCAN is typically 0 to 15% below the measured edge of absorption, by our tests."], "caution": "Some of these results are doubtful; see the notes after them.", "structure": {"cell": {"a": 9.989, "b": 3.868, "c": 7.539, "beta": 114.58}, "sites": [["Sr", "2a", 0, 0, 0], ["Nb", "4i", 0.1776, 0, 0.6214], ["O", "4i", 0.0153, 0, 0.6775], ["O", "4i", 0.3, 0, 0.4342], ["O", "4i", 0.3266, 0, 0.8626]], "relaxed_in": "r²SCAN", "before_relaxation": {"source": "a calculated one from the Alexandria database", "space_group": "C2/m", "cell": {"a": 10.173, "b": 3.915, "c": 7.64, "beta": 114.84}, "sites": [["Sr", "2a", 0, 0, 0], ["Nb", "4i", 0.1786, 0, 0.6226], ["O", "4i", 0.0175, 0, 0.6799], ["O", "4i", 0.2992, 0, 0.4338], ["O", "4i", 0.3286, 0, 0.8645]]}}, "values": {"formation_energy_eV_per_atom": -3.108, "energy_above_hull_meV_per_atom": 23, "cohesive_energy_eV_per_atom": 6.63, "band_gap_eV": 4.12, "gap_is_direct": true, "least_direct_gap_eV": 4.12, "density_g_per_cm3": 4.63, "volume_Å3_per_atom": 14.72, "magnetic_order": "none", "dimensions_of_bonding": 3, "is_polar": false, "nearest_neighbours_Å": {"Nb–O": 1.81, "Sr–O": 2.5}, "neighbours": {"Sr": "6 O (2 at 2.50 and 4 at 2.51 Å) [SrO₆ octahedron, angles 79 to 101°]", "Nb": "6 O at 1.81 to 2.28 Å [NbO₆ octahedron, uneven bonds, angles 74 to 103°]", "O1": "2 Nb at 1.84 and 2.28 Å and 1 Sr at 2.50 Å", "O2": "3 Nb (2 at 2.01 and 1 at 2.22 Å)", "O3": "1 Nb at 1.81 Å and 2 Sr at 2.51 Å"}, "shortest_distances_of_other_pairs_Å": {"Nb–Nb": 3.25, "Sr–Nb": 3.82, "Sr–Sr": 3.87}, "lowest_mixture_of_other_formulas": [{"formula": "SrNb4O11", "space_group": "P6_322", "share_of_atoms": 0.593, "formation_energy_eV_per_atom": -3.028, "structure_is_by_analogy": true}, {"formula": "Sr2Nb2O7", "space_group": "Cmc2_1", "share_of_atoms": 0.407, "formation_energy_eV_per_atom": -3.201, "structure_is_from": "the Materials Project"}], "energy_above_that_mixture_meV_per_atom": -10}, "measured": ["Measured on SrNb2O6 (P21/c): band gap 4.18 eV (powder, UV-vis diffuse reflectance absorption edge).", "Measured on SrNb2O6 (monoclinic, P21/c): density 5.11 g/cm³ (298 K).", "Measured on SrNb2O6 (P21/c): volume 13.18 Å³/atom (diffraction)."], "repeats": [{"of": "relaxation and ground state", "report": ["VASP relaxed SrNb₂O₆ again in r²SCAN, from our DFT code's structure but with its own starting spins, with VASP's own PAW files and energies of the elements. Our DFT code's values are in brackets.", "It has space group C2/m, with a = 9.990 Å (9.989 Å), b = 3.870 Å (3.868 Å), c = 7.539 Å (7.539 Å), β = 114.60° (114.58°), and no atom shifted by more than 0.002 Å within the cell.", "Formation energy: −3.119 eV per atom (−3.108).", "Volume: 14.72 Å³ per atom (14.72).", "Gap: 4.11 eV (4.12)."], "run_times": {"this_calculation": ["The learned potential PET-OMat, finite-difference Hessian to precondition DFT's relaxation (9 atoms): 8 s on 4 vCPUs (AMD EPYC)."]}}], "notes_on_the_results": {"notes": ["The crystal lies 23 meV per atom above another structure of this formula, a measured one (COD 1530911) in space group P2_1/c. That structure has a formation energy of −3.131 eV per atom and 13.3 Å³ per atom, and is listed with 36 atoms in its primitive cell. On its own mesh of k-points, that structure's gap is 3.5 eV in r²SCAN.", "No moments survive from a start with parallel spins.", "The band gap is direct, at the zone-boundary point k = (1, 0, 0). Here k is in the reciprocal axes of the conventional cell."]}, "run_times": {"relaxation_and_ground_state": ["The learned potential PET-MAD, first guess at the structure, which DFT may not use (9 atoms): 16 s on 4 vCPUs (AMD EPYC).", "Our DFT code, r²SCAN single point, 2 runs (9 atoms): 8 s (72 k-points, spin-polarised) and 11 s (288 k-points) on 4 vCPUs (AMD EPYC).", "Our DFT code, r²SCAN relaxation (9 atoms, 72 k-points, 6 steps): 9 s on 4 vCPUs (AMD EPYC).", "Our DFT code, r²SCAN single point with band energies, 2 runs (9 atoms, 72 k-points): 6 s (bands at 16 k-points) and 12 s (bands at 142 k-points) on 4 vCPUs (AMD EPYC).", "Together these used 4.1 vCPU-minutes."]}}